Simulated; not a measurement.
{"formula": "Nd2Cu2O5", "space_group": "Pbam", "property": "effective masses", "method": {"name": "r²SCAN without spin–orbit coupling or phonons, as the bare bands' conductivity masses, averaged over each edge's carriers at 300 K", "program": "Our DFT code and BoltzTraP2 26.3.1", "known_error": "We have no test on magnets, whose masses depend strongly on the functional."}, "notes": ["A carrier's mass is the harmonic mean over directions.", "The distance to the next band is the least at one k-point, among the states within 0.1 eV of the edge.", "Real 4f levels, which are left out, can lie within the gap, and then take the place of a band edge.", "The moments are held in their order, which a real crystal may have lost at 300 K. Another order, even of nearly the same energy, can halve or double a heavy mass.", "The remaining notes are on the crystal's structure and ground state.", "Nd is calculated as trivalent, with its 4f electrons held in the core, so their moment and levels are left out. Its PAW file is pslibrary's, regenerated with an added f projector that was set by agreement with VASP.", "r²SCAN can choose the wrong magnetic order, or give one to a crystal that really has none."], "caution": "Some of these results are doubtful; see the notes after them.", "structure": {"cell": {"a": 5.667, "b": 10.08, "c": 3.769}, "sites": [["Nd", "4g", 0.1504, 0.1491, 0], ["Cu", "4h", 0.1902, 0.4053, 0.5], ["O", "2b", 0, 0, 0.5], ["O", "4g", 0.2231, 0.3998, 0], ["O", "4h", 0.0857, 0.7067, 0.5]], "relaxed_in": "r²SCAN", "starting_structure": "a calculated one from the Materials Project"}, "values": {"electron_mass_mₑ": 1.5, "electron_masses_by_direction_mₑ": {"along c": 1.1, "along a": 1.3, "along b": 2.9}, "electron_density_of_states_mass_mₑ": 2.4, "effective_density_of_conduction_states_at_300_K_per_cm3": 9.5e+19, "distance_to_the_next_conduction_band_of_its_spin_eV": 0.0, "hole_mass_mₑ": 2.2, "hole_masses_by_direction_mₑ": {"along c": 0.92, "along a": 6.2, "along b": 7.4}, "hole_density_of_states_mass_mₑ": 7.7, "effective_density_of_valence_states_at_300_K_per_cm3": 5.4e+20, "distance_to_the_next_valence_band_of_its_spin_eV": 0.0}, "ground_state": {"method": "r²SCAN", "program": "our DFT code", "energy_above_hull_meV_per_atom": 31, "magnetic_order_without_4f_moments": "antiferromagnetic"}, "notes_on_the_results": {"notes": ["The gap of these bands, 0.92 eV, is well under HSE06's, 3.21, but HSE06 can overstate the gaps of such compounds, so either may be the nearer.", "The magnetic cell is twice as large as the crystal's primitive cell. That folds the bands, so the next band can be the same one, brought from another wavevector.", "A check of the slopes at some points suggests that the interpolation makes the electrons about 8% too light.", "The remaining notes are on the crystal's structure and ground state.", "Another structure of this formula, one from Alexandria in space group C2/m, lies 5 meV per atom below the crystal.", "Without a U, the gap in r²SCAN of a compound with moments on an open d shell can be several times too narrow."]}, "run_times": {"this_property": ["Our DFT code, r²SCAN single point with band energies, 9 runs (36 atoms, 96 k-points, spin-polarised): from 30 s (bands at 2 k-points) to 2.5 min (bands at 247 k-points) on 16 vCPUs (AMD EPYC), summing to 16 min.", "BoltzTraP2, band interpolation and Boltzmann transport (36 atoms, 14 bands, 675 irreducible k-points): 14 s on 4 vCPUs (AMD EPYC).", "Together these used 4.1 vCPU-hours."]}}